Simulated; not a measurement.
{"formula": "Bi2Te3", "space_group": "R3m", "property": "spontaneous polarisation and its reversal", "method": {"name": "r²SCAN+rVV10, with a search for a non-polar structure from which the Berry phase could be followed, at 0 K", "program": "The DFT code, with our own scripts for that search", "known_error": "The error of these figures isn't known, since our tests against measurement counted no such run."}, "notes": ["Of three far references that were found, DFT was given only the one that a learned potential, PET-OMat, chose after relaxing each itself. No value here is the potential's.", "References were sought only in the crystal's primitive cell. An antipolar order that needs a larger cell wasn't tried, and could lie far lower, even below the crystal.", "The search can miss a real ferroelectric, as in our tests it did NaNO₂, which reverses by turning its groups.", "The values leave out spin–orbit coupling.", "The remaining notes are on the crystal's structure and ground state.", "The ground state's two gaps alone don't show whether spin–orbit coupling has inverted the bands.", "Without spin–orbit coupling, the gap in r²SCAN+rVV10 of a compound of Pb, Bi or Po can be far wider than the real one, as it is in PbTe and Bi₂Te₃.", "With spin–orbit coupling a gap in r²SCAN+rVV10 is usually too narrow, unless the bands are inverted, so it needn't be nearer the real one than the gap without."], "caution": "Some of these results are doubtful; see the notes after them.", "values": {"spontaneous_polarisation_μC_per_cm2": null, "switching_barrier_upper_bound_meV_per_atom": null, "polar_well_depth_upper_bound_meV_per_atom": null, "ideal_switching_field_upper_bound_MV_per_cm": null}, "structure": {"cell": {"a": 4.371, "c": 32.132}, "sites": [["Bi", "3a", 0, 0, 0], ["Bi", "3a", 0, 0, 0.13], ["Te", "3a", 0, 0, 0.2799], ["Te", "3a", 0, 0, 0.5169], ["Te", "3a", 0, 0, 0.7318]], "relaxed_in": "r²SCAN+rVV10", "starting_structure": "a calculated one from the Alexandria database"}, "ground_state": {"method": "r²SCAN+rVV10", "program": "dft", "energy_above_hull_meV_per_atom": 10, "magnetic_order": "none"}, "notes_on_the_results": {"notes": ["This run failed a check, so its figures are only in these notes, as calculated, and aren't given as values. The non-polar structure that was found is so distant that, without a firm path to it, it says little of the polar well.", "No polarisation or barrier is given. The reference is a non-polar structure halfway to the reversed crystal, but on the way to it the gap closes, or falls under 0.15 eV, in r²SCAN+rVV10 (whose gaps are usually too narrow). Each atom is taken straight to a nearby place of its kind in the reversed copy, so routes on which a group turns far, and most on which layers slide, aren't tried.", "Relaxed with its symmetry held, the reference has space group R-3m, and came out 13.1 meV per atom below the crystal.", "With its own axes and origin, it has a = 4.394 Å and c = 31.473 Å, with Bi at 6c (0, 0, 0.3982), Te at 3a (0, 0, 0) and Te at 6c (0, 0, 0.2141).", "The search found only far references, which take a large shear, or a shift of over 1.2 Å for some atom or 0.56 Å as a root mean square. A real crystal may well not switch by so long a route.", "The reference lies below the crystal, so the crystal is at best metastable.", "The remaining notes are on the crystal's structure and ground state.", "The crystal lies 10 meV per atom above another structure of this formula, a measured one (COD 9012064) in space group R-3m."]}, "run_times": {"this_property": ["The learned potential PET-OMat, screening of polarisation-switching paths (5 atoms, 3 paths): 10 s on 4 vCPUs (Intel Xeon).", "r²SCAN+rVV10 relaxation, 3 runs (5 atoms): from 10 s (140 k-points, 7 steps) to 47 s (112 k-points, 13 steps) on 16 vCPUs, summing to 73 s.", "r²SCAN+rVV10 single point with band energies (5 atoms, 140 k-points, bands at 368 k-points): 13 s on 16 vCPUs (AMD EPYC).", "r²SCAN+rVV10 single point with band energies (5 atoms, 140 k-points, bands at 37 k-points): 25 s on 4 vCPUs (Intel Xeon).", "r²SCAN+rVV10 single point with Berry-phase polarisation, 6 runs (5 atoms, 8×8×8 k-mesh): 12 to 26 s each on 16 vCPUs, summing to 1.7 min.", "r²SCAN+rVV10 single point with Berry-phase polarisation, stopped by an error, 2 runs (5 atoms, 8×8×8 k-mesh): 22 to 41 s each on 16 vCPUs (AMD EPYC).", "Together these used 69 vCPU-minutes."]}}